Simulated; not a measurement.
{"formula": "PdVTe4", "space_group": "Cm", "property": "band gap", "method": {"name": "HSE06, without phonons or spin–orbit coupling", "program": "dft", "known_error": "In our tests HSE06 left no gap in two magnets that are measured to have one of about 1 eV or more."}, "notes": ["The calculation keeps the crystal's symmetry, so it could miss a gap that needs orbitals or charges to order, or atoms to pair.", "The remaining notes are on the crystal's structure and ground state.", "r²SCAN+rVV10 can give a metal moments that are too large, or that the real one lacks, and can choose the wrong order."], "structure": {"cell": {"a": 13.533, "b": 3.884, "c": 6.398, "beta": 113.75}, "sites": [["Pd", "2a", 0, 0, 0], ["V", "2a", 0.4866, 0, 0.5815], ["Te", "2a", 0.0982, 0, 0.4632], ["Te", "2a", 0.3899, 0, 0.1095], ["Te", "2a", 0.6423, 0, 0.98], ["Te", "2a", 0.8467, 0, 0.5663]], "relaxed_in": "r²SCAN+rVV10", "starting_structure": "a calculated one from the Alexandria database"}, "values": {"band_gap_eV": 0.0}, "ground_state": {"method": "r²SCAN+rVV10", "program": "dft", "energy_above_hull_meV_per_atom": 93, "band_gap_eV": 0.0, "band_gap_with_spin_orbit_eV": 0.0, "magnetic_order": "antiferromagnetic"}, "run_times": {"this_property": ["HSE06 single point with band energies (12 atoms, 70 k-points, bands at 8 k-points, spin-polarised): 2.3 min on 16 vCPUs (AMD EPYC).", "HSE06 single point with band energies (12 atoms, 70 k-points, bands at 8 k-points, spin-polarised): 86 s on 32 vCPUs (AMD EPYC).", "PBEsol+U single point, 6 runs (12 atoms, 8 k-points, spin-polarised): 5 to 9 s each on 4 vCPUs (AMD EPYC), summing to 42 s.", "PBEsol+U search for the lowest filling of the orbitals (12 atoms, 8 k-points, spin-polarised, light settings): 81 s on 4 vCPUs (AMD EPYC).", "Together these used 90 vCPU-minutes."]}}